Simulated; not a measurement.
{"formula": "Na2AlOsO6", "space_group": "Fm-3m", "property": "band gap", "method": {"name": "HSE06, without phonons or spin–orbit coupling", "program": "dft", "known_error": "In our tests HSE06 left no gap in two magnets that are measured to have one of about 1 eV or more."}, "notes": ["The calculation keeps the crystal's symmetry, so it could miss a gap that needs orbitals or charges to order, or atoms to pair.", "Spin–orbit coupling, which is left out, can open a gap in a partly filled 4d or 5d shell.", "An atomic sphere holds only a third to three quarters of a 4d or 5d ion's spin.", "The remaining notes are on the crystal's structure and ground state.", "Without a U, r²SCAN can turn an insulating oxide or halide with moments into a metal.", "r²SCAN can give a metal moments that are too large, or that the real one lacks, and can choose the wrong order."], "caution": "The crystal's structure or ground state is in some doubt; see the notes after the results.", "values": {"band_gap_eV": 0.0, "sizes_of_the_largest_moments_within_atomic_spheres_μB": {"Os": 0.41}}, "structure": {"cell": {"a": 7.476}, "sites": [["Na", "8c", 0.25, 0.25, 0.25], ["Al", "4a", 0, 0, 0], ["Os", "4b", 0.5, 0.5, 0.5], ["O", "24e", 0.2502, 0, 0]], "relaxed_in": "r²SCAN", "starting_structure": "a calculated one from the Open Quantum Materials Database"}, "ground_state": {"method": "r²SCAN", "program": "dft", "energy_above_hull_meV_per_atom": 37, "band_gap_eV": 0.0, "band_gap_with_spin_orbit_eV": 0.0, "magnetic_order": "antiferromagnetic"}, "notes_on_the_results": {"notes": ["The remaining notes are on the crystal's structure and ground state.", "Spin–orbit coupling takes the ground state's density of states at the Fermi level from 0.27 to 0.35 per eV per atom.", "The moments vanish in a run with spin–orbit coupling, so the magnetic order that is given may exist only without it."]}, "run_times": {"this_property": ["HSE06 single point with band energies (20 atoms, 108 k-points, bands at 8 k-points, spin-polarised): 39 s on 16 vCPUs (AMD EPYC).", "PBEsol+U single point (20 atoms, 16 k-points, spin-polarised): 12 s on 4 vCPUs (Intel Xeon).", "HSE06 single point (20 atoms, 108 k-points, spin-polarised): 72 s on 16 vCPUs (Intel Xeon).", "Together these used 30 vCPU-minutes."]}}